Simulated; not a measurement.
{"formula": "YbTe3O8", "space_group": "P-1", "property": "Bader charges", "method": {"name": "r²SCAN, with Bader's analysis of the density", "program": "our DFT code", "known_error": "In our tests on over 100 crystals, our DFT code's and VASP's mean charges of an element differed by 0.01 e in the median, and by about 0.3 e at most, in perchlorates, where our DFT code's match a calculation with all the electrons."}, "notes": ["Sites are numbered by element in the order of the structure's list, and are given only where an element's atoms differ by 0.05 e or more.", "A Bader charge is not an oxidation state: in a salt it's usually smaller, and in an alloy it also counts how the atoms share the space.", "Our own script averages the atoms' charges, and gives any maximum of the density on a bond between two like atoms of a non-metal or metalloid to those atoms.", "Electrons between the atoms, as in an electride, count as an atom's unless the density has a maximum there.", "The values leave out spin–orbit coupling.", "The remaining notes are on the crystal's structure and ground state.", "r²SCAN binds trivalent Yb too weakly, by about 0.6 eV for each Yb atom beyond its usual error, and divalent YbCl₂ by 0.4, in our tests against measurement. It also puts Yb's filled 4f levels too high, which narrows the gap of a compound of divalent Yb or closes it.", "r²SCAN can give a metal moments that are too large, or that the real one lacks, and can choose the wrong order."], "caution": "The crystal's structure or ground state is in some doubt; see the notes after the results.", "values": {"mean_charges_e": {"Yb": 2.03, "Te": 2.65, "O": -1.25}, "charges_of_unlike_sites_e": {"Te1": 3.4, "Te2": 2.77, "Te3": 2.41, "Te4": 2.44}, "mean_basin_volumes_Å3": {"Yb": 13.3, "Te": 13.9, "O": 13.3}}, "structure": {"cell": {"a": 5.591, "b": 6.842, "c": 9.728, "alpha": 73.58, "beta": 74.62, "gamma": 66.65}, "sites": [["Yb", "2i", 0.4405, 0.2435, 0.7536], ["Te", "1a", 0, 0, 0], ["Te", "1g", 0, 0.5, 0.5], ["Te", "2i", 0.1438, 0.9115, 0.6404], ["Te", "2i", 0.3054, 0.4298, 0.1455], ["O", "2i", 0.0114, 0.698, 0.0921], ["O", "2i", 0.1332, 0.5951, 0.6374], ["O", "2i", 0.1341, 0.0062, 0.1632], ["O", "2i", 0.2075, 0.9464, 0.4129], ["O", "2i", 0.2193, 0.1909, 0.5942], ["O", "2i", 0.3102, 0.5189, 0.328], ["O", "2i", 0.3442, 0.9279, 0.8895], ["O", "2i", 0.4134, 0.453, 0.9138]], "relaxed_in": "r²SCAN", "starting_structure": "a guess, made by putting other elements into another crystal's structure, and relaxing or resizing it with learned potentials"}, "ground_state": {"method": "r²SCAN", "program": "our DFT code", "energy_above_hull_meV_per_atom": 47, "magnetic_order": "antiferromagnetic", "kind_of_order_is_decided_in_this_method": false}, "notes_on_the_results": {"notes": ["The remaining notes are on the crystal's structure and ground state.", "The crystal's relaxation began in space group C2/c with 24 atoms in the primitive cell, and didn't keep that symmetry.", "The magnetic order is undecided, since the lowest states are too close to rank with confidence.", "With an open 4f shell on Yb, the crystal may really have a gap: in our tests r²SCAN left none in NaYbS₂, to which HSE06 gave 2.2 eV."]}, "run_times": {"this_property": ["Our DFT code, r²SCAN single point with Bader charges (48 atoms, 160 k-points, spin-polarised): 15 min on 16 vCPUs (Intel Xeon)."]}}